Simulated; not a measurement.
{"formula": "Ca5Pd2Pt", "space_group": "I4/mcm", "property": "Bader charges", "method": {"name": "r²SCAN, with Bader's analysis of the density", "program": "our DFT code", "known_error": "In our tests on over 100 crystals, our DFT code's and VASP's mean charges of an element differed by 0.01 e in the median, and by about 0.3 e at most, in perchlorates, where our DFT code's match a calculation with all the electrons."}, "notes": ["A Bader charge is not an oxidation state: in a salt it's usually smaller, and in an alloy it also counts how the atoms share the space.", "Our own script averages the atoms' charges, and gives any maximum of the density on a bond between two like atoms of a non-metal or metalloid to those atoms.", "Electrons between the atoms, as in an electride, count as an atom's unless the density has a maximum there.", "The values leave out spin–orbit coupling."], "structure": {"cell": {"a": 7.551, "c": 14.318}, "sites": [["Ca", "4c", 0, 0, 0], ["Ca", "16l", 0.1734, 0.6734, 0.1445], ["Pd", "8h", 0.3747, 0.8747, 0], ["Pt", "4a", 0, 0, 0.25]], "relaxed_in": "r²SCAN", "starting_structure": "a calculated one from the Alexandria database"}, "values": {"mean_charges_e": {"Ca": 1.27, "Pd": -1.79, "Pt": -2.71}, "mean_basin_volumes_Å3": {"Ca": 16.1, "Pd": 35.2, "Pt": 52.0}, "electrons_outside_the_atoms_per_formula_unit": 0.05}, "ground_state": {"method": "r²SCAN", "program": "our DFT code", "energy_above_hull_meV_per_atom": 21, "magnetic_order": "none"}, "notes_on_the_results": {"notes": ["The density has maxima away from the nuclei, whose 0.05 electrons per formula unit belong to no atom."]}, "run_times": {"this_property": ["Our DFT code, r²SCAN single point with Bader charges (16 atoms, 245 k-points): 13 s on 16 vCPUs (Intel Xeon)."]}}